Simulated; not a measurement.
{"material": "amorphous Zr₀.₈Sr₀.₂O₁.₁N₀.₄₇ on GaN", "family": "amorphous insulators on GaN and silicon carbide", "design": {"channel": "GaN", "host": "Zr", "guest": "Sr", "share": 0.2, "nitrogen": 0.3}, "what": "one periodic stack of amorphous Zr₀.₈Sr₀.₂O₁.₁N₀.₄₇ and GaN(0001), with two interfaces", "formula": "Ga120Sr8Zr34H18N142O52", "method": "Quenched from the melt with the learned potential PET-MAD, and partly relaxed in r²SCAN with the channel's inner planes held. The barriers use this stack's line-up, HSE06 edges for the channel, and dielectric-dependent PBE0 edges for the vibrating glass. The channel is two mirrored halves, whose backs are capped with hydrogen and face each other across a gap.", "check_against_measurements": {"summary": "Barriers for holes were compared with 18 photoemission values from three groups, mostly of simple oxides on GaN. A change of insulator within one group's values was 0.63 eV off, against 1.03 eV for predicting no change, but among the metal oxides alone it was hardly better than predicting no change. Barriers for electrons failed the same check (1.6 eV off, no better than no change), and oxynitrides, the interface's own dipole and the other properties are unchecked.", "properties": {"barrier for holes": {"bar": "missed, with an error in a change of 0.63 eV, where 0.5 was allowed and predicting no change gives 1.03", "least_change_taken_as_resolved": "0.65 eV"}}, "failed": {"barrier for electrons": "an error in a change of 1.63 eV, against a bar of 0.50 and 1.60 for predicting no change"}}, "known_limit": "Against 12 measured cases on GaN and SiC, ten of this method's conduction edges were within about 0.8 eV, as often high as low. MgO's was about 3 eV too low, and that of an oxide of Al and Ti 1.5 eV too high. So a change in the barrier for electrons between insulators was no better than predicting none.", "caveats": ["By our own rule, a cell is partly crystallised if its cations' strongest Bragg peak is over half a perfect crystal's. Glassy ones have 0.15 to 0.4 of it, and some lie between.", "The hybrid's gaps of these glasses can miss those of real films by about 2 eV either way. Silica's is 9.9 eV against a measured 8.9 (Afanas'ev and Stesmans, 2000), and MgO's barriers on GaN are 2.3 eV for holes and 0.1 for electrons, against a measured 1.2 and 2.8 (Supardan and colleagues, 2019)."], "against_photoemission": "This very pair wasn't compared. In the check's ZrO₂ on GaN, the insulator's conduction edge over the channel's valence edge is 0.32 eV below one group's measured value, and the barrier for holes is 0.75 eV above one group's measured value. Nitrogen moves the valence edge, and this design may miss by another amount.", "quench_ps": 13.8, "partly_crystallised": false, "strongest_bragg_peak_of_the_cations": 0.243, "barriers_ev": {"electrons": 1.142, "holes": -0.288}, "r2scan_gap_at_one_k_point_ev": 1.759, "largest_force_left_ev_angstrom": 0.059, "structure_from_learned_potential": {"lattice_angstrom": [[9.567, 5.524, 0.0], [-9.567, 5.524, 0.0], [0.0, 0.0, 47.642]], "sites_fractional": [["Ga", 0.9995, 0.4996, 0.5795], ["Ga", 0.1639, 0.8347, 0.5895], ["Ga", 0.9993, 0.001, 0.5904], ["Ga", 0.1687, 0.335, 0.5915], ["Ga", 0.3326, 0.6645, 0.5886], ["Ga", 0.3307, 0.1679, 0.5897], ["Ga", 0.5005, 0.5017, 0.5897], ["Ga", 0.6642, 0.8336, 0.5885], ["Ga", 0.4962, 0.9963, 0.5899], ["Ga", 0.6624, 0.3284, 0.5895], ["Ga", 0.8364, 0.6623, 0.59], ["Ga", 0.8305, 0.165, 0.5901], ["N", 0.1657, 0.6693, 0.5749], ["N", 0.3321, 0.0009, 0.5762], ["N", 0.1649, 0.1669, 0.5761], ["N", 0.3321, 0.4991, 0.5755], ["N", 0.497, 0.8321, 0.5751], ["N", 0.4988, 0.3332, 0.576], ["N", 0.6694, 0.6672, 0.5765], ["N", 0.8338, 0.0011, 0.576], ["N", 0.664, 0.1624, 0.576], ["N", 0.8286, 0.4933, 0.5743], ["N", 0.9987, 0.8343, 0.576], ["N", 0.9993, 0.3308, 0.5759], ["Ga", 0.1692, 0.6697, 0.5333], ["Ga", 0.3338, 0.0008, 0.5349], ["Ga", 0.1665, 0.1663, 0.5351], ["Ga", 0.3332, 0.4994, 0.5348], ["Ga", 0.5001, 0.8338, 0.5344], ["Ga", 0.4994, 0.3332, 0.5348], ["Ga", 0.6668, 0.6666, 0.5351], ["Ga", 0.8339, 1.0, 0.5348], ["Ga", 0.6663, 0.1658, 0.5349], ["Ga", 0.8301, 0.4992, 0.5332], ["Ga", 0.9998, 0.834, 0.5349], ["Ga", 0.0002, 0.33, 0.5338], ["N", 0.0, 0.5, 0.521], ["N", 0.1667, 0.8333, 0.521], ["N", 0.0, 0.0, 0.521], ["N", 0.1667, 0.3333, 0.521], ["N", 0.3333, 0.6667, 0.521], ["N", 0.3333, 0.1667, 0.521], ["N", 0.5, 0.5, 0.521], ["N", 0.6667, 0.8333, 0.521], ["N", 0.5, 0.0, 0.521], ["N", 0.6667, 0.3333, 0.521], ["N", 0.8333, 0.6667, 0.521], ["N", 0.8333, 0.1667, 0.521], ["Ga", 0.0, 0.5, 0.4799], ["Ga", 0.1667, 0.8333, 0.4799], ["Ga", 0.0, 0.0, 0.4799], ["Ga", 0.1667, 0.3333, 0.4799], ["Ga", 0.3333, 0.6667, 0.4799], ["Ga", 0.3333, 0.1667, 0.4799], ["Ga", 0.5, 0.5, 0.4799], ["Ga", 0.6667, 0.8333, 0.4799], ["Ga", 0.5, 0.0, 0.4799], ["Ga", 0.6667, 0.3333, 0.4799], ["Ga", 0.8333, 0.6667, 0.4799], ["Ga", 0.8333, 0.1667, 0.4799], ["N", 0.1667, 0.6667, 0.4665], ["N", 0.3333, 1.0, 0.4665], ["N", 0.1667, 0.1667, 0.4665], ["N", 0.3333, 0.5, 0.4665], ["N", 0.5, 0.8333, 0.4665], ["N", 0.5, 0.3333, 0.4665], ["N", 0.6667, 0.6667, 0.4665], ["N", 0.8333, 1.0, 0.4665], ["N", 0.6667, 0.1667, 0.4665], ["N", 0.8333, 0.5, 0.4665], ["N", 0.0, 0.8333, 0.4665], ["N", 1.0, 0.3333, 0.4665], ["Ga", 0.1667, 0.6667, 0.4254], ["Ga", 0.3333, 1.0, 0.4254], ["Ga", 0.1667, 0.1667, 0.4254], ["Ga", 0.3333, 0.5, 0.4254], ["Ga", 0.5, 0.8333, 0.4254], ["Ga", 0.5, 0.3333, 0.4254], ["Ga", 0.6667, 0.6667, 0.4254], ["Ga", 0.8333, 1.0, 0.4254], ["Ga", 0.6667, 0.1667, 0.4254], ["Ga", 0.8333, 0.5, 0.4254], ["Ga", 0.0, 0.8333, 0.4254], ["Ga", 1.0, 0.3333, 0.4254], ["N", 0.0, 0.5, 0.4119], ["N", 0.1667, 0.8333, 0.4119], ["N", 0.0, 0.0, 0.4119], ["N", 0.1667, 0.3333, 0.4119], ["N", 0.3333, 0.6667, 0.4119], ["N", 0.3333, 0.1667, 0.4119], ["N", 0.5, 0.5, 0.4119], ["N", 0.6667, 0.8333, 0.4119], ["N", 0.5, 0.0, 0.4119], ["N", 0.6667, 0.3333, 0.4119], ["N", 0.8333, 0.6667, 0.4119], ["N", 0.8333, 0.1667, 0.4119], ["Ga", 0.0, 0.5, 0.3709], ["Ga", 0.1667, 0.8333, 0.3709], ["Ga", 0.0, 0.0, 0.3709], ["Ga", 0.1667, 0.3333, 0.3709], ["Ga", 0.3333, 0.6667, 0.3709], ["Ga", 0.3333, 0.1667, 0.3709], ["Ga", 0.5, 0.5, 0.3709], ["Ga", 0.6667, 0.8333, 0.3709], ["Ga", 0.5, 0.0, 0.3709], ["Ga", 0.6667, 0.3333, 0.3709], ["Ga", 0.8333, 0.6667, 0.3709], ["Ga", 0.8333, 0.1667, 0.3709], ["N", 0.1667, 0.6667, 0.3574], ["N", 0.3333, 1.0, 0.3574], ["N", 0.1667, 0.1667, 0.3574], ["N", 0.3333, 0.5, 0.3574], ["N", 0.5, 0.8333, 0.3574], ["N", 0.5, 0.3333, 0.3574], ["N", 0.6667, 0.6667, 0.3574], ["N", 0.8333, 1.0, 0.3574], ["N", 0.6667, 0.1667, 0.3574], ["N", 0.8333, 0.5, 0.3574], ["N", 0.0, 0.8333, 0.3574], ["N", 1.0, 0.3333, 0.3574], ["H", 0.3333, 1.0, 0.336], ["H", 0.1667, 0.1667, 0.336], ["H", 0.3333, 0.5, 0.336], ["H", 0.5, 0.8333, 0.336], ["H", 0.6667, 0.6667, 0.336], ["H", 0.6667, 0.1667, 0.336], ["H", 0.8333, 0.5, 0.336], ["H", 0.0, 0.8333, 0.336], ["H", 1.0, 0.3333, 0.336], ["Ga", 0.9993, 0.4965, 0.9986], ["Ga", 0.1721, 0.837, 0.0012], ["Ga", 0.9943, 0.992, 0.9975], ["Ga", 0.1603, 0.3231, 0.998], ["Ga", 0.3317, 0.6628, 0.0073], ["Ga", 0.3308, 0.167, 0.9986], ["Ga", 0.5054, 0.5021, 0.9973], ["Ga", 0.6637, 0.8345, 0.0022], ["Ga", 0.4985, 0.9974, 0.0016], ["Ga", 0.6624, 0.3306, 0.0002], ["Ga", 0.834, 0.6626, 0.0013], ["Ga", 0.8293, 0.1636, 0.0009], ["N", 0.1647, 0.6644, 0.0134], ["N", 0.3345, 0.0018, 0.0141], ["N", 0.1609, 0.159, 0.0131], ["N", 0.3325, 0.4943, 0.0113], ["N", 0.4968, 0.83, 0.0153], ["N", 0.4979, 0.3343, 0.0127], ["N", 0.6683, 0.6679, 0.0132], ["N", 0.8328, 0.9994, 0.0136], ["N", 0.6636, 0.1654, 0.0141], ["N", 0.8326, 0.4958, 0.0134], ["N", 0.0013, 0.8302, 0.0133], ["N", 0.9986, 0.3316, 0.0127], ["Ga", 0.1644, 0.6663, 0.0553], ["Ga", 0.3336, 0.0012, 0.0548], ["Ga", 0.1658, 0.1649, 0.0538], ["Ga", 0.3333, 0.4965, 0.0544], ["Ga", 0.5011, 0.8346, 0.0562], ["Ga", 0.4995, 0.3331, 0.0539], ["Ga", 0.6667, 0.6662, 0.0545], ["Ga", 0.8348, 0.0007, 0.0546], ["Ga", 0.6667, 0.1672, 0.0549], ["Ga", 0.8332, 0.4991, 0.0545], ["Ga", 0.0001, 0.8339, 0.0544], ["Ga", 0.0003, 0.3332, 0.054], ["N", 0.0, 0.5, 0.0679], ["N", 0.1667, 0.8333, 0.0679], ["N", 0.0, 0.0, 0.0679], ["N", 0.1667, 0.3333, 0.0679], ["N", 0.3333, 0.6667, 0.0679], ["N", 0.3333, 0.1667, 0.0679], ["N", 0.5, 0.5, 0.0679], ["N", 0.6667, 0.8333, 0.0679], ["N", 0.5, 0.0, 0.0679], ["N", 0.6667, 0.3333, 0.0679], ["N", 0.8333, 0.6667, 0.0679], ["N", 0.8333, 0.1667, 0.0679], ["Ga", 0.0, 0.5, 0.109], ["Ga", 0.1667, 0.8333, 0.109], ["Ga", 0.0, 0.0, 0.109], ["Ga", 0.1667, 0.3333, 0.109], ["Ga", 0.3333, 0.6667, 0.109], ["Ga", 0.3333, 0.1667, 0.109], ["Ga", 0.5, 0.5, 0.109], ["Ga", 0.6667, 0.8333, 0.109], ["Ga", 0.5, 0.0, 0.109], ["Ga", 0.6667, 0.3333, 0.109], ["Ga", 0.8333, 0.6667, 0.109], ["Ga", 0.8333, 0.1667, 0.109], ["N", 0.1667, 0.6667, 0.1225], ["N", 0.3333, 1.0, 0.1225], ["N", 0.1667, 0.1667, 0.1225], ["N", 0.3333, 0.5, 0.1225], ["N", 0.5, 0.8333, 0.1225], ["N", 0.5, 0.3333, 0.1225], ["N", 0.6667, 0.6667, 0.1225], ["N", 0.8333, 1.0, 0.1225], ["N", 0.6667, 0.1667, 0.1225], ["N", 0.8333, 0.5, 0.1225], ["N", 0.0, 0.8333, 0.1225], ["N", 1.0, 0.3333, 0.1225], ["Ga", 0.1667, 0.6667, 0.1635], ["Ga", 0.3333, 1.0, 0.1635], ["Ga", 0.1667, 0.1667, 0.1635], ["Ga", 0.3333, 0.5, 0.1635], ["Ga", 0.5, 0.8333, 0.1635], ["Ga", 0.5, 0.3333, 0.1635], ["Ga", 0.6667, 0.6667, 0.1635], ["Ga", 0.8333, 1.0, 0.1635], ["Ga", 0.6667, 0.1667, 0.1635], ["Ga", 0.8333, 0.5, 0.1635], ["Ga", 0.0, 0.8333, 0.1635], ["Ga", 1.0, 0.3333, 0.1635], ["N", 0.0, 0.5, 0.177], ["N", 0.1667, 0.8333, 0.177], ["N", 0.0, 0.0, 0.177], ["N", 0.1667, 0.3333, 0.177], ["N", 0.3333, 0.6667, 0.177], ["N", 0.3333, 0.1667, 0.177], ["N", 0.5, 0.5, 0.177], ["N", 0.6667, 0.8333, 0.177], ["N", 0.5, 0.0, 0.177], ["N", 0.6667, 0.3333, 0.177], ["N", 0.8333, 0.6667, 0.177], ["N", 0.8333, 0.1667, 0.177], ["Ga", 0.0, 0.5, 0.2181], ["Ga", 0.1667, 0.8333, 0.2181], ["Ga", 0.0, 0.0, 0.2181], ["Ga", 0.1667, 0.3333, 0.2181], ["Ga", 0.3333, 0.6667, 0.2181], ["Ga", 0.3333, 0.1667, 0.2181], ["Ga", 0.5, 0.5, 0.2181], ["Ga", 0.6667, 0.8333, 0.2181], ["Ga", 0.5, 0.0, 0.2181], ["Ga", 0.6667, 0.3333, 0.2181], ["Ga", 0.8333, 0.6667, 0.2181], ["Ga", 0.8333, 0.1667, 0.2181], ["N", 0.1667, 0.6667, 0.2315], ["N", 0.3333, 1.0, 0.2315], ["N", 0.1667, 0.1667, 0.2315], ["N", 0.3333, 0.5, 0.2315], ["N", 0.5, 0.8333, 0.2315], ["N", 0.5, 0.3333, 0.2315], ["N", 0.6667, 0.6667, 0.2315], ["N", 0.8333, 1.0, 0.2315], ["N", 0.6667, 0.1667, 0.2315], ["N", 0.8333, 0.5, 0.2315], ["N", 0.0, 0.8333, 0.2315], ["N", 1.0, 0.3333, 0.2315], ["H", 0.3333, 1.0, 0.2529], ["H", 0.1667, 0.1667, 0.2529], ["H", 0.3333, 0.5, 0.2529], ["H", 0.5, 0.8333, 0.2529], ["H", 0.6667, 0.6667, 0.2529], ["H", 0.6667, 0.1667, 0.2529], ["H", 0.8333, 0.5, 0.2529], ["H", 0.0, 0.8333, 0.2529], ["H", 1.0, 0.3333, 0.2529], ["Zr", 0.3544, 0.0174, 0.9386], ["Zr", 0.16, 0.9004, 0.7619], ["O", 0.7918, 0.1586, 0.9622], ["Zr", 0.342, 0.3718, 0.6533], ["N", 0.4781, 0.8301, 0.683], ["Zr", 0.7357, 0.805, 0.8761], ["O", 0.6248, 0.1372, 0.6799], ["N", 0.7685, 0.4246, 0.9089], ["Zr", 0.0024, 0.1784, 0.6552], ["Zr", 0.622, 0.8963, 0.8256], ["O", 0.6079, 0.2971, 0.7373], ["N", 0.3284, 0.9976, 0.6759], ["O", 0.8239, 0.5027, 0.6959], ["O", 0.6603, 0.3113, 0.6279], ["O", 0.356, 0.3572, 0.8468], ["O", 0.4894, 0.4977, 0.6281], ["Zr", 0.6568, 0.0094, 0.9348], ["O", 0.003, 0.8297, 0.6809], ["O", 0.4516, 0.4461, 0.7346], ["O", 0.9751, 0.8697, 0.739], ["Sr", 0.9288, 0.2464, 0.8033], ["O", 0.3266, 0.5003, 0.6851], ["O", 0.2887, 0.542, 0.7912], ["N", 0.7135, 0.6425, 0.906], ["Zr", 0.0187, 0.6836, 0.9424], ["O", 0.0438, 0.4338, 0.7391], ["O", 0.6218, 0.0319, 0.7343], ["O", 0.1397, 0.2856, 0.9607], ["O", 0.0302, 0.6874, 0.9005], ["N", 0.2471, 0.0445, 0.8462], ["Zr", 0.4524, 0.5558, 0.7672], ["O", 0.142, 0.646, 0.6796], ["Zr", 0.9491, 0.9505, 0.8231], ["Zr", 0.1282, 0.8724, 0.8747], ["Sr", 0.2994, 0.1873, 0.7209], ["N", 0.0006, 0.5071, 0.9582], ["N", 0.5222, 0.9726, 0.8486], ["O", 0.5992, 0.7351, 0.746], ["O", 0.3213, 0.6129, 0.7348], ["N", 0.352, 0.9946, 0.7412], ["Sr", 0.7825, 0.7612, 0.6531], ["O", 0.8094, 0.1945, 0.9076], ["O", 0.1772, 0.8491, 0.6286], ["O", 0.6686, 0.3375, 0.9606], ["O", 0.0899, 0.1528, 0.8186], ["Zr", 0.6197, 0.4461, 0.7106], ["N", 0.3222, 0.1551, 0.9592], ["Sr", 0.7167, 0.4292, 0.7813], ["O", 0.9842, 0.3182, 0.8538], ["Zr", 0.9487, 0.6977, 0.7138], ["O", 0.8449, 0.6625, 0.9612], ["N", 0.9512, 0.7994, 0.7953], ["O", 0.0033, 0.0031, 0.6302], ["O", 0.1618, 0.1617, 0.6764], ["Zr", 0.1341, 0.1303, 0.939], ["O", 0.6586, 0.8517, 0.6268], ["O", 0.778, 0.6087, 0.7427], ["Zr", 0.1557, 0.5025, 0.7023], ["Zr", 0.1519, 0.9839, 0.6566], ["Zr", 0.2912, 0.1938, 0.8079], ["O", 0.463, 0.3034, 0.9015], ["O", 0.0979, 0.7082, 0.7386], ["Zr", 0.6631, 0.9929, 0.6532], ["O", 0.8006, 0.9377, 0.7943], ["O", 0.4892, 0.9911, 0.6296], ["N", 0.1608, 0.3233, 0.6306], ["N", 0.8182, 0.9922, 0.8503], ["N", 0.7555, 0.9216, 0.9109], ["N", 0.9274, 0.8053, 0.8599], ["O", 0.6353, 0.6297, 0.7923], ["O", 0.7224, 0.2152, 0.7836], ["O", 0.0033, 0.332, 0.6826], ["Zr", 0.539, 0.0693, 0.7684], ["O", 0.6408, 0.6379, 0.6934], ["Zr", 0.4643, 0.9859, 0.7062], ["Zr", 0.3039, 0.7976, 0.6534], ["O", 0.439, 0.3876, 0.7945], ["Zr", 0.7992, 0.785, 0.7652], ["Sr", 0.2151, 0.5149, 0.8414], ["O", 0.1842, 0.754, 0.8488], ["Zr", 0.8245, 0.582, 0.8803], ["N", 0.115, 0.1963, 0.8965], ["Sr", 0.6216, 0.21, 0.8742], ["Zr", 0.7757, 0.7986, 0.9419], ["Zr", 0.3581, 0.9361, 0.8249], ["Zr", 0.03, 0.6896, 0.8161], ["O", 0.5264, 0.0586, 0.9141], ["N", 0.4793, 0.3218, 0.6803], ["N", 0.9666, 0.9583, 0.9576], ["Zr", 0.1585, 0.5952, 0.7684], ["O", 0.8612, 0.637, 0.6264], ["O", 0.831, 0.1631, 0.6297], ["N", 0.7038, 0.4862, 0.8447], ["O", 0.4965, 0.9051, 0.7941], ["O", 0.4896, 0.9717, 0.9635], ["Zr", 0.6035, 0.4383, 0.9296], ["Sr", 0.8066, 0.2566, 0.7186], ["Zr", 0.5512, 0.5203, 0.8311], ["O", 0.3292, 0.1721, 0.6297], ["O", 0.3106, 0.6738, 0.6261], ["Zr", 0.929, 0.161, 0.8793], ["O", 0.2001, 0.1005, 0.7721], ["N", 0.2064, 0.7918, 0.792], ["Zr", 0.8337, 0.34, 0.9391], ["N", 0.215, 0.009, 0.9076], ["O", 0.1915, 0.8336, 0.9612], ["N", 0.5673, 0.7068, 0.8473], ["O", 0.65, 0.8466, 0.9633], ["O", 0.8213, 0.0138, 0.6755], ["Sr", 0.8922, 0.4656, 0.6493], ["Zr", 0.499, 0.187, 0.6537], ["Zr", 0.2848, 0.2024, 0.8781], ["O", 0.5479, 0.5296, 0.9595], ["O", 0.4269, 0.1156, 0.8013], ["N", 0.0041, 0.5129, 0.7987], ["Zr", 0.4945, 0.6769, 0.7063]]}, "structure_after_r2scan": {"lattice_angstrom": [[9.567, 5.524, 0.0], [-9.567, 5.524, 0.0], [0.0, 0.0, 47.642]], "sites_fractional": [["Ga", 0.0011, 0.5008, 0.5799], ["Ga", 0.1659, 0.8359, 0.5897], ["Ga", 0.0018, 0.0024, 0.5906], ["Ga", 0.1708, 0.3358, 0.5918], ["Ga", 0.3345, 0.6658, 0.5885], ["Ga", 0.3333, 0.1691, 0.5899], ["Ga", 0.5017, 0.5022, 0.5896], ["Ga", 0.6658, 0.8349, 0.5886], ["Ga", 0.4988, 0.9976, 0.5899], ["Ga", 0.6645, 0.3294, 0.5895], ["Ga", 0.8379, 0.6628, 0.5899], ["Ga", 0.8326, 0.1661, 0.5904], ["N", 0.1673, 0.6704, 0.5749], ["N", 0.3343, 0.002, 0.5762], ["N", 0.1675, 0.1679, 0.5761], ["N", 0.3339, 0.5003, 0.5754], ["N", 0.4991, 0.8333, 0.575], ["N", 0.5007, 0.3341, 0.5759], ["N", 0.6708, 0.6683, 0.5765], ["N", 0.836, 0.0024, 0.576], ["N", 0.6664, 0.1636, 0.5759], ["N", 0.8301, 0.4942, 0.5742], ["N", 0.0007, 0.8353, 0.576], ["N", 0.0011, 0.3321, 0.576], ["Ga", 0.1693, 0.67, 0.5336], ["Ga", 0.3341, 0.0011, 0.5351], ["Ga", 0.1669, 0.1666, 0.5353], ["Ga", 0.3333, 0.4995, 0.5349], ["Ga", 0.5004, 0.834, 0.5345], ["Ga", 0.4995, 0.3333, 0.535], ["Ga", 0.667, 0.6669, 0.5352], ["Ga", 0.8342, 0.0002, 0.5351], ["Ga", 0.6665, 0.1659, 0.5351], ["Ga", 0.8303, 0.4992, 0.5334], ["Ga", 0.0002, 0.8343, 0.5351], ["Ga", 0.0003, 0.3301, 0.5342], ["N", 0.0, 0.5, 0.521], ["N", 0.1667, 0.8333, 0.521], ["N", 0.0, 0.0, 0.521], ["N", 0.1667, 0.3333, 0.521], ["N", 0.3333, 0.6667, 0.521], ["N", 0.3333, 0.1667, 0.521], ["N", 0.5, 0.5, 0.521], ["N", 0.6667, 0.8333, 0.521], ["N", 0.5, 0.0, 0.521], ["N", 0.6667, 0.3333, 0.521], ["N", 0.8333, 0.6667, 0.521], ["N", 0.8333, 0.1667, 0.521], ["Ga", 0.0, 0.5, 0.4799], ["Ga", 0.1667, 0.8333, 0.4799], ["Ga", 0.0, 0.0, 0.4799], ["Ga", 0.1667, 0.3333, 0.4799], ["Ga", 0.3333, 0.6667, 0.4799], ["Ga", 0.3333, 0.1667, 0.4799], ["Ga", 0.5, 0.5, 0.4799], ["Ga", 0.6667, 0.8333, 0.4799], ["Ga", 0.5, 0.0, 0.4799], ["Ga", 0.6667, 0.3333, 0.4799], ["Ga", 0.8333, 0.6667, 0.4799], ["Ga", 0.8333, 0.1667, 0.4799], ["N", 0.1667, 0.6667, 0.4665], ["N", 0.3333, 1.0, 0.4665], ["N", 0.1667, 0.1667, 0.4665], ["N", 0.3333, 0.5, 0.4665], ["N", 0.5, 0.8333, 0.4665], ["N", 0.5, 0.3333, 0.4665], ["N", 0.6667, 0.6667, 0.4665], ["N", 0.8333, 1.0, 0.4665], ["N", 0.6667, 0.1667, 0.4665], ["N", 0.8333, 0.5, 0.4665], ["N", 0.0, 0.8333, 0.4665], ["N", 1.0, 0.3333, 0.4665], ["Ga", 0.1667, 0.6667, 0.4254], ["Ga", 0.3333, 1.0, 0.4254], ["Ga", 0.1667, 0.1667, 0.4254], ["Ga", 0.3333, 0.5, 0.4254], ["Ga", 0.5, 0.8333, 0.4254], ["Ga", 0.5, 0.3333, 0.4254], ["Ga", 0.6667, 0.6667, 0.4254], ["Ga", 0.8333, 1.0, 0.4254], ["Ga", 0.6667, 0.1667, 0.4254], ["Ga", 0.8333, 0.5, 0.4254], ["Ga", 0.0, 0.8333, 0.4254], ["Ga", 1.0, 0.3333, 0.4254], ["N", 0.0, 0.5, 0.4119], ["N", 0.1667, 0.8333, 0.4119], ["N", 0.0, 0.0, 0.4119], ["N", 0.1667, 0.3333, 0.4119], ["N", 0.3333, 0.6667, 0.4119], ["N", 0.3333, 0.1667, 0.4119], ["N", 0.5, 0.5, 0.4119], ["N", 0.6667, 0.8333, 0.4119], ["N", 0.5, 0.0, 0.4119], ["N", 0.6667, 0.3333, 0.4119], ["N", 0.8333, 0.6667, 0.4119], ["N", 0.8333, 0.1667, 0.4119], ["Ga", 0.0, 0.5, 0.3709], ["Ga", 0.1667, 0.8333, 0.3709], ["Ga", 0.0, 0.0, 0.3709], ["Ga", 0.1667, 0.3333, 0.3709], ["Ga", 0.3333, 0.6667, 0.3709], ["Ga", 0.3333, 0.1667, 0.3709], ["Ga", 0.5, 0.5, 0.3709], ["Ga", 0.6667, 0.8333, 0.3709], ["Ga", 0.5, 0.0, 0.3709], ["Ga", 0.6667, 0.3333, 0.3709], ["Ga", 0.8333, 0.6667, 0.3709], ["Ga", 0.8333, 0.1667, 0.3709], ["N", 0.1667, 0.6667, 0.3574], ["N", 0.3333, 1.0, 0.3574], ["N", 0.1667, 0.1667, 0.3574], ["N", 0.3333, 0.5, 0.3574], ["N", 0.5, 0.8333, 0.3574], ["N", 0.5, 0.3333, 0.3574], ["N", 0.6667, 0.6667, 0.3574], ["N", 0.8333, 1.0, 0.3574], ["N", 0.6667, 0.1667, 0.3574], ["N", 0.8333, 0.5, 0.3574], ["N", 0.0, 0.8333, 0.3574], ["N", 1.0, 0.3333, 0.3574], ["H", 0.3333, 1.0, 0.336], ["H", 0.1667, 0.1667, 0.336], ["H", 0.3333, 0.5, 0.336], ["H", 0.5, 0.8333, 0.336], ["H", 0.6667, 0.6667, 0.336], ["H", 0.6667, 0.1667, 0.336], ["H", 0.8333, 0.5, 0.336], ["H", 0.0, 0.8333, 0.336], ["H", 1.0, 0.3333, 0.336], ["Ga", 0.0014, 0.4999, 0.9985], ["Ga", 0.1714, 0.8382, 0.9997], ["Ga", 0.9982, 0.9971, 0.997], ["Ga", 0.1623, 0.3273, 0.9981], ["Ga", 0.3331, 0.6655, 0.0066], ["Ga", 0.3321, 0.1692, 0.9985], ["Ga", 0.5051, 0.5031, 0.9973], ["Ga", 0.6652, 0.8363, 0.0014], ["Ga", 0.4988, 0.999, 0.001], ["Ga", 0.6637, 0.3333, 0.9995], ["Ga", 0.8344, 0.6655, 0.0004], ["Ga", 0.8303, 0.1655, 0.0007], ["N", 0.1666, 0.6678, 0.0133], ["N", 0.3341, 0.002, 0.0137], ["N", 0.1631, 0.163, 0.0133], ["N", 0.3338, 0.4974, 0.0118], ["N", 0.4987, 0.8323, 0.0149], ["N", 0.4997, 0.3362, 0.0128], ["N", 0.669, 0.6698, 0.0131], ["N", 0.8342, 0.0013, 0.0134], ["N", 0.664, 0.1673, 0.0138], ["N", 0.8336, 0.4989, 0.0132], ["N", 0.002, 0.8326, 0.0128], ["N", 0.9993, 0.3337, 0.0128], ["Ga", 0.1646, 0.6669, 0.055], ["Ga", 0.3332, 0.0009, 0.0543], ["Ga", 0.1658, 0.1653, 0.0537], ["Ga", 0.3335, 0.497, 0.0543], ["Ga", 0.5013, 0.8348, 0.0558], ["Ga", 0.4998, 0.3333, 0.0538], ["Ga", 0.667, 0.6666, 0.0542], ["Ga", 0.835, 0.0009, 0.0543], ["Ga", 0.6665, 0.1675, 0.0545], ["Ga", 0.8331, 0.4996, 0.0541], ["Ga", 0.0003, 0.8341, 0.0539], ["Ga", 0.0002, 0.3334, 0.0539], ["N", 0.0, 0.5, 0.0679], ["N", 0.1667, 0.8333, 0.0679], ["N", 0.0, 0.0, 0.0679], ["N", 0.1667, 0.3333, 0.0679], ["N", 0.3333, 0.6667, 0.0679], ["N", 0.3333, 0.1667, 0.0679], ["N", 0.5, 0.5, 0.0679], ["N", 0.6667, 0.8333, 0.0679], ["N", 0.5, 0.0, 0.0679], ["N", 0.6667, 0.3333, 0.0679], ["N", 0.8333, 0.6667, 0.0679], ["N", 0.8333, 0.1667, 0.0679], ["Ga", 0.0, 0.5, 0.109], ["Ga", 0.1667, 0.8333, 0.109], ["Ga", 0.0, 0.0, 0.109], ["Ga", 0.1667, 0.3333, 0.109], ["Ga", 0.3333, 0.6667, 0.109], ["Ga", 0.3333, 0.1667, 0.109], ["Ga", 0.5, 0.5, 0.109], ["Ga", 0.6667, 0.8333, 0.109], ["Ga", 0.5, 0.0, 0.109], ["Ga", 0.6667, 0.3333, 0.109], ["Ga", 0.8333, 0.6667, 0.109], ["Ga", 0.8333, 0.1667, 0.109], ["N", 0.1667, 0.6667, 0.1225], ["N", 0.3333, 1.0, 0.1225], ["N", 0.1667, 0.1667, 0.1225], ["N", 0.3333, 0.5, 0.1225], ["N", 0.5, 0.8333, 0.1225], ["N", 0.5, 0.3333, 0.1225], ["N", 0.6667, 0.6667, 0.1225], ["N", 0.8333, 1.0, 0.1225], ["N", 0.6667, 0.1667, 0.1225], ["N", 0.8333, 0.5, 0.1225], ["N", 0.0, 0.8333, 0.1225], ["N", 1.0, 0.3333, 0.1225], ["Ga", 0.1667, 0.6667, 0.1635], ["Ga", 0.3333, 1.0, 0.1635], ["Ga", 0.1667, 0.1667, 0.1635], ["Ga", 0.3333, 0.5, 0.1635], ["Ga", 0.5, 0.8333, 0.1635], ["Ga", 0.5, 0.3333, 0.1635], ["Ga", 0.6667, 0.6667, 0.1635], ["Ga", 0.8333, 1.0, 0.1635], ["Ga", 0.6667, 0.1667, 0.1635], ["Ga", 0.8333, 0.5, 0.1635], ["Ga", 0.0, 0.8333, 0.1635], ["Ga", 1.0, 0.3333, 0.1635], ["N", 0.0, 0.5, 0.177], ["N", 0.1667, 0.8333, 0.177], ["N", 0.0, 0.0, 0.177], ["N", 0.1667, 0.3333, 0.177], ["N", 0.3333, 0.6667, 0.177], ["N", 0.3333, 0.1667, 0.177], ["N", 0.5, 0.5, 0.177], ["N", 0.6667, 0.8333, 0.177], ["N", 0.5, 0.0, 0.177], ["N", 0.6667, 0.3333, 0.177], ["N", 0.8333, 0.6667, 0.177], ["N", 0.8333, 0.1667, 0.177], ["Ga", 0.0, 0.5, 0.2181], ["Ga", 0.1667, 0.8333, 0.2181], ["Ga", 0.0, 0.0, 0.2181], ["Ga", 0.1667, 0.3333, 0.2181], ["Ga", 0.3333, 0.6667, 0.2181], ["Ga", 0.3333, 0.1667, 0.2181], ["Ga", 0.5, 0.5, 0.2181], ["Ga", 0.6667, 0.8333, 0.2181], ["Ga", 0.5, 0.0, 0.2181], ["Ga", 0.6667, 0.3333, 0.2181], ["Ga", 0.8333, 0.6667, 0.2181], ["Ga", 0.8333, 0.1667, 0.2181], ["N", 0.1667, 0.6667, 0.2315], ["N", 0.3333, 1.0, 0.2315], ["N", 0.1667, 0.1667, 0.2315], ["N", 0.3333, 0.5, 0.2315], ["N", 0.5, 0.8333, 0.2315], ["N", 0.5, 0.3333, 0.2315], ["N", 0.6667, 0.6667, 0.2315], ["N", 0.8333, 1.0, 0.2315], ["N", 0.6667, 0.1667, 0.2315], ["N", 0.8333, 0.5, 0.2315], ["N", 0.0, 0.8333, 0.2315], ["N", 1.0, 0.3333, 0.2315], ["H", 0.3333, 1.0, 0.2529], ["H", 0.1667, 0.1667, 0.2529], ["H", 0.3333, 0.5, 0.2529], ["H", 0.5, 0.8333, 0.2529], ["H", 0.6667, 0.6667, 0.2529], ["H", 0.6667, 0.1667, 0.2529], ["H", 0.8333, 0.5, 0.2529], ["H", 0.0, 0.8333, 0.2529], ["H", 1.0, 0.3333, 0.2529], ["Zr", 0.3536, 0.0219, 0.9384], ["Zr", 0.1718, 0.9188, 0.7613], ["O", 0.7961, 0.1634, 0.9623], ["Zr", 0.3474, 0.3766, 0.6537], ["N", 0.4846, 0.8356, 0.6824], ["Zr", 0.7516, 0.8286, 0.8748], ["O", 0.6311, 0.1417, 0.6797], ["N", 0.805, 0.4641, 0.9114], ["Zr", 0.0066, 0.1837, 0.6561], ["Zr", 0.6416, 0.9237, 0.8243], ["O", 0.6113, 0.3087, 0.7392], ["N", 0.3348, 0.0007, 0.6752], ["O", 0.8305, 0.5092, 0.6974], ["O", 0.6646, 0.3147, 0.6277], ["O", 0.3704, 0.3857, 0.8472], ["O", 0.4918, 0.4993, 0.6278], ["Zr", 0.6592, 0.0197, 0.9345], ["O", 0.0084, 0.8332, 0.6802], ["O", 0.4631, 0.4664, 0.7342], ["O", 0.9864, 0.8865, 0.7381], ["Sr", 0.9497, 0.2767, 0.8019], ["O", 0.3331, 0.5043, 0.6855], ["O", 0.3029, 0.5646, 0.7915], ["N", 0.7309, 0.6658, 0.9052], ["Zr", 0.012, 0.679, 0.9402], ["O", 0.057, 0.4464, 0.74], ["O", 0.6283, 0.0467, 0.7341], ["O", 0.1493, 0.3004, 0.9607], ["O", 0.0518, 0.7132, 0.8991], ["N", 0.2626, 0.0737, 0.8457], ["Zr", 0.4658, 0.5758, 0.7675], ["O", 0.1485, 0.6485, 0.679], ["Zr", 0.968, 0.9765, 0.822], ["Zr", 0.1468, 0.8983, 0.874], ["Sr", 0.3068, 0.2038, 0.7216], ["N", 0.0073, 0.5138, 0.9587], ["N", 0.5478, 0.0056, 0.8474], ["O", 0.6125, 0.7519, 0.7453], ["O", 0.332, 0.6276, 0.7347], ["N", 0.362, 0.0143, 0.7406], ["Sr", 0.7911, 0.768, 0.653], ["O", 0.816, 0.2096, 0.9072], ["O", 0.1812, 0.8522, 0.6285], ["O", 0.6735, 0.3446, 0.9602], ["O", 0.1056, 0.1808, 0.8173], ["Zr", 0.6272, 0.4565, 0.7113], ["N", 0.3237, 0.1597, 0.9595], ["Sr", 0.7377, 0.4541, 0.7826], ["O", 0.9982, 0.3416, 0.8538], ["Zr", 0.9563, 0.7096, 0.7143], ["O", 0.8437, 0.6707, 0.9605], ["N", 0.9674, 0.8226, 0.7946], ["O", 0.009, 0.006, 0.6299], ["O", 0.168, 0.1674, 0.6763], ["Zr", 0.1458, 0.148, 0.9384], ["O", 0.6634, 0.8552, 0.6267], ["O", 0.7883, 0.6249, 0.7431], ["Zr", 0.1641, 0.5089, 0.7027], ["Zr", 0.1584, 0.9892, 0.6567], ["Zr", 0.3057, 0.2178, 0.8077], ["O", 0.4867, 0.3311, 0.9011], ["O", 0.1099, 0.7241, 0.7383], ["Zr", 0.6669, 0.9953, 0.6536], ["O", 0.818, 0.9615, 0.7935], ["O", 0.4967, 0.9957, 0.6292], ["N", 0.1655, 0.3269, 0.6307], ["N", 0.8367, 0.0159, 0.8497], ["N", 0.7617, 0.938, 0.9104], ["N", 0.9445, 0.8259, 0.8586], ["O", 0.6512, 0.6527, 0.7922], ["O", 0.7461, 0.2414, 0.7801], ["O", 0.0084, 0.3355, 0.6836], ["Zr", 0.5535, 0.1018, 0.7668], ["O", 0.6502, 0.6452, 0.693], ["Zr", 0.469, 0.9907, 0.7064], ["Zr", 0.3081, 0.7998, 0.6535], ["O", 0.4531, 0.4121, 0.7946], ["Zr", 0.8121, 0.805, 0.7649], ["Sr", 0.2348, 0.5337, 0.842], ["O", 0.2107, 0.7875, 0.8482], ["Zr", 0.8419, 0.6071, 0.8791], ["N", 0.1287, 0.2186, 0.896], ["Sr", 0.636, 0.2301, 0.8748], ["Zr", 0.7899, 0.8211, 0.9408], ["Zr", 0.3814, 0.9643, 0.824], ["Zr", 0.0518, 0.7177, 0.8158], ["O", 0.5315, 0.0715, 0.9143], ["N", 0.4879, 0.3285, 0.6807], ["N", 0.9789, 0.9757, 0.9571], ["Zr", 0.1734, 0.616, 0.7681], ["O", 0.8644, 0.6377, 0.6261], ["O", 0.8373, 0.1679, 0.6297], ["N", 0.716, 0.5055, 0.845], ["O", 0.5147, 0.9359, 0.7935], ["O", 0.488, 0.9725, 0.9631], ["Zr", 0.6226, 0.4634, 0.9297], ["Sr", 0.8163, 0.2726, 0.7206], ["Zr", 0.5668, 0.5445, 0.8309], ["O", 0.3362, 0.1764, 0.6297], ["O", 0.3148, 0.6772, 0.6258], ["Zr", 0.9432, 0.1844, 0.8788], ["O", 0.2145, 0.1201, 0.7721], ["N", 0.2246, 0.8146, 0.7913], ["Zr", 0.8412, 0.3487, 0.9396], ["N", 0.2328, 0.0378, 0.9067], ["O", 0.1838, 0.8344, 0.9599], ["N", 0.5863, 0.7337, 0.8464], ["O", 0.6551, 0.8528, 0.9628], ["O", 0.8278, 0.0137, 0.6746], ["Sr", 0.8942, 0.4694, 0.6509], ["Zr", 0.5053, 0.1913, 0.6542], ["Zr", 0.302, 0.2289, 0.8782], ["O", 0.5411, 0.5257, 0.9597], ["O", 0.4464, 0.1453, 0.8011], ["N", 0.0166, 0.5385, 0.7983], ["Zr", 0.504, 0.6838, 0.7065]]}, "definitions": "The barrier for holes is the channel's valence edge less the insulator's, and that for electrons is the insulator's conduction edge less the channel's. By our own rule, the glass's valence edge passes over one filled level for every 20 anions, which in oxides usually puts it 0.2 to 0.7 eV under the highest, and with nitrogen can put it further. Its conduction edge passes over up to as many empty levels that are spread over fewer than ten atoms.", "run_times": ["r²SCAN and HSE06 on the channel's crystal (4 atoms): 11 s on 16 vCPUs (Intel Xeon).", "melt, quench and vibrations of the glass with PET-MAD, 6 runs (103 atoms): 881 to 2,133 s each on 4 vCPUs (AMD EPYC, Intel Xeon).", "r²SCAN relaxation of the glass in the DFT code, 6 runs (103 atoms): 178 to 1,825 s each on 16 vCPUs (AMD EPYC).", "levels of the glass in the DFT code, once with HSE06 and twice with dielectric-dependent PBE0, 6 runs (103 atoms): 225 to 472 s each on 16 vCPUs (AMD EPYC, Intel Xeon).", "melt and quench of the insulator on the channel with PET-MAD, 10 runs (284 atoms): 1,249 to 4,501 s each on 16 vCPUs (AMD EPYC).", "r²SCAN relaxation of the stack in the DFT code, 10 runs (374 atoms): 366 to 1,311 s each on 16 vCPUs (AMD EPYC, Intel Xeon)."]}